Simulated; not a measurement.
{"formula": "KHoS2", "space_group": "R-3m", "property": "effective masses", "method": {"name": "r²SCAN+rVV10 without spin–orbit coupling or phonons, as the bare bands' conductivity masses, averaged over each edge's carriers at 300 K", "program": "Our DFT code and BoltzTraP2 26.3.1", "known_error": "We have no test with 4f electrons in the core, and in our tests against HSE06 with spin–orbit coupling, r²SCAN's mean masses were 8% off for the electrons of 12 semiconductors and 13% off for the holes of nine, which were mostly too light."}, "notes": ["A carrier's mass is the harmonic mean over directions.", "The distance to the next band is the least at one k-point, among the states within 0.1 eV of the edge.", "Real 4f levels, which are left out, can lie within the gap, and then take the place of a band edge.", "Spin–orbit coupling splits a degenerate valence top, and can make the holes' density-of-states mass lighter.", "Coordinates of k are in the reciprocal axes of the conventional cell.", "The remaining notes are on the crystal's structure and ground state.", "Ho is calculated as trivalent, with its 4f electrons held in the core, so their moment and levels are left out. Its PAW file is pslibrary's, regenerated with an added f projector that was set by agreement with VASP.", "The gap in r²SCAN+rVV10 is usually too narrow, but the 4f levels that are left out, above all Pr's and Tb's, can really lie inside a wide gap, and make the real one narrower still."], "caution": "The crystal's structure or ground state is in some doubt; see the notes after the results.", "structure": {"cell": {"a": 3.996, "c": 21.785}, "sites": [["K", "3a", 0, 0, 0], ["Ho", "3b", 0, 0, 0.5], ["S", "6c", 0, 0, 0.2344]], "relaxed_in": "r²SCAN+rVV10", "starting_structure": "a measured one from the Crystallography Open Database"}, "values": {"electron_mass_mₑ": 0.54, "electron_masses_by_direction_mₑ": {"in the ab plane": 0.48, "along c": 0.7}, "electron_density_of_states_mass_mₑ": 1.4, "effective_density_of_conduction_states_at_300_K_per_cm3": 4e+19, "conduction_bottom_at": "zone-boundary point k = (0, 0.5, 1)", "distance_to_the_next_conduction_band_eV": 2.64, "hole_mass_mₑ": 0.84, "hole_masses_by_direction_mₑ": {"in the ab plane": 0.6, "along c": 3.7}, "hole_density_of_states_mass_mₑ": 1.7, "effective_density_of_valence_states_at_300_K_per_cm3": 5.3e+19, "valence_top_at": "Γ", "distance_to_the_next_valence_band_eV": 0.0}, "ground_state": {"method": "r²SCAN+rVV10", "program": "our DFT code", "energy_above_hull_meV_per_atom": 0, "magnetic_order_without_4f_moments": "none"}, "notes_on_the_results": {"notes": ["Two bands meet at the valence top.", "The remaining notes are on the crystal's structure and ground state.", "Learned potentials relaxed some other structures of this formula and put them higher, and DFT didn't calculate them, so one may still be lower."]}, "run_times": {"this_property": ["Our DFT code, r²SCAN+rVV10 single point with band energies, 6 runs (4 atoms, 108 k-points): from 5 s (bands at 66 k-points) to 9 s (bands at 320 k-points) on 4 vCPUs (AMD EPYC), summing to 42 s.", "BoltzTraP2, band interpolation and Boltzmann transport (4 atoms, 4 bands, 789 irreducible k-points): 46 s on 4 vCPUs (AMD EPYC).", "Together these used 5.9 vCPU-minutes."]}}